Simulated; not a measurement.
{"property": "core-level binding energies and their shifts (XPS)", "surface": "amorphous SiO₂ with 4.1 OH per nm²", "species": "What this step leaves on the surface.", "step": "Later ligand exchange, on amorphous SiO₂ with 4.1 OH per nm²: first HfCl₄ binds at O–H and loses Cl as HCl; and in this step the grafted group loses Cl as HCl to another O–H", "equation": "O–H* + O–HfCl₃* → (O)₂HfCl₂* + HCl", "notation": "A star marks what is bound to the surface. The atoms before a grafted atom count the surface's hydrogens that its ligands have taken, and it may be bonded to more.", "molecules": ["HfCl₄, hafnium tetrachloride", "HCl, hydrogen chloride"], "structure_from": "r²SCAN+rVV10 in our DFT code relaxed it, after a search with a learned potential. In that functional the step's energy is +0.89 eV, where a negative one is downhill. That doesn't show that the step occurs, and the product may have lower forms.", "series": ["Core levels after a step on several surfaces: first HfCl₄ binds at X–H and loses Cl as HCl; and in this step the grafted group loses Cl as HCl to another X–H, changing the surface", "Core levels after a step on amorphous SiO₂ with 4.1 OH per nm²: first MCl₄ binds at O–H and loses Cl as HCl; and in this step the grafted group loses Cl as HCl to another O–H, changing the central atom M", "Core levels after a step on amorphous SiO₂ with 4.1 OH per nm²: first HfL₄ binds at O–H and loses L as HL; and in this step the grafted group loses L as HL to another O–H, changing the ligand L", "Core levels after a step on amorphous SiO₂ with 4.1 OH per nm²: HfCl₄ loses one Cl after another, the first as it arrives from the gas, changing the number of ligands already lost"], "slab": "The slab was cut from a glass that the learned potential PET-MAD-S 1.6 quenched from the melt, and that r²SCAN+rVV10 relaxed to zero stress. Its lower part is held, and the cut bonds there are capped with H or OH. That potential chose which silanols to condense, and annealed the top, and r²SCAN+rVV10 then chose among several forms. Here its cell has 60 O, 29 Si, 10 H, Hf and 2 Cl in all, on 1.45 nm², which makes 0.69 of the added species per nm². This is one patch of 1.5 nm² of one glass, whose sites differ from each other and from other patches'. It has strained small rings, and hollows about 5 Å deep. The clean face is metastable, as a rearranged form of a slab of 101 atoms lies about 1.6 eV lower in r²SCAN+rVV10.", "definition": "A binding energy is the energy that takes one electron out of that atom's core shell, with the other electrons relaxed and the nuclei held, as in the main line of an X-ray photoelectron spectrum (XPS). It counts from the clean face's vacuum level, with the substrate's own lines held where they are on the clean face, as spectra are aligned in practice. A measured spectrum counts from the sample's Fermi level, and so lies several eV lower, so it's the distances between the lines here, the substrate's included, that compare with one. A shift is this line less the other, so that a positive one is a higher binding energy. Its initial-state part is the change in the depth of the shell's Kohn–Sham level without a hole, and its final-state part is the rest, which is negative where the hole is better screened. Satellites, multiplets and vibrations are left out.", "method": "Plane-wave PAW DFT in VASP 6.6.1, in r²SCAN, HSE06 and PBEsol, all on that one structure, with a cutoff of 450 eV, real-space projectors, Gaussian smearing of 0.05 eV, the Γ point, and the Coulomb kernel cut off across the vacuum. The PAW files are O, Si_GW, H, Hf_sv_GW and Cl_GW. Each energy is the difference of two self-consistent total energies, with and without the hole (ΔSCF). The hole is spherical and has no spin, and the rest of the core is frozen. The runs have no spin. The electron leaves the slab. Our own classical correction turns the thin slab, with a hole in every cell, into a thick solid with one hole. It treats the hole as a charge in a layered dielectric (after Komsa and Pasquarello, Phys. Rev. Lett. 110, 095505, 2013), whose permittivity is the slab's own answer to a field in r²SCAN. With a hole the bands' fillings are held, with few or no empty bands, so VASP's warnings of too few bands and of their order are expected. The energy is minimised until a step gains under 3 meV, or for at most 16 steps (twice, if those still gain over 30), in PBEsol from the ground state's orbitals, and then in each other functional from the last one's. That aims at the state which grows out of the ground state, though where the hole pulls an empty level down, electrons can drift into it. Charges are Bader's, from critic2, and count the hole's own. They're only a rough guide to a shift, since a hole makes its atom's basin swell, and the border between two atoms of one element moves easily. So a species' gain of Bader electrons overstates what the hole draws from the slab, most of all where its atom is bonded to the surface. A bond here is a distance within about 0.4 Å of the sum of two covalent radii.", "scale": "The calculation gives only differences, so each functional is made to match one measured line of each element, which no shift depends on: Hf 4f7/2 at 14.2 eV from the Fermi level in hafnium (as given by the X-Ray Data Booklet), with HSE06 made to match r²SCAN on HfCl4 gas instead; Cl 2p3/2 at 207.39 eV in HCl gas (as given by Beach, 1985); O 1s at 539.9 eV in H2O gas (as given by Ozaki et al., 2016); Si 2p3/2 at 107.1 eV in SiH4 gas (our estimate from the 107.3 eV that Ozaki et al., 2016 give for Si 2p, which we take for the doublet's centre). ", "known_errors": "Our lab check was on OH, water and small molecules on oxides, half of them on TiO₂. r²SCAN missed 14 measured shifts between two lines of one element in one sample by 0.30 eV on average, or 11% of their mean size (HSE06 by 0.31 eV and PBEsol by 0.29 eV), and by 1.1 at most, and had the right sign in 14 of the 14 of 0.2 eV or more. It missed 4 distances between lines of unlike elements by 0.34 eV on average, or 0.16% (HSE06 by 0.26 eV and PBEsol by 0.53 eV), and by 0.5 at most. That met our own marks. It had no case like this one, with such a species on this sort of substrate, so these values' errors may be larger. A transition metal's own line in a compound is less sure: r²SCAN missed 6 measured shifts of Ti, Cr, Fe and Co between gases by 0.45 eV on average, or 18% (HSE06 by 0.30 eV). The scale of Hf is set in a metallic crystal, and carries over to other materials less well. On such scales r²SCAN's binding energies of gases were off from measurements by -0.1 to +0.1 eV for Sn, -1.2 to -0.3 eV for Ti, -1.1 to -0.3 eV for Cr, +0.3 to +0.4 eV for Fe and +0.2 to +0.9 eV for Co (at most 0.3%), and no other element was tested. A distance between such a line and another element's has that error too, and shifts between like compounds should be surer. On the molecules by which we chose the PAW files, r²SCAN's shifts differed on average from those of all-electron PySCF, whose whole core relaxes, by 0.04 eV for Hf (2%; 3 molecules; 0.25 eV in the final-state part alone), 0.09 eV for Cl (3%; 7 molecules; 0.03 eV in the final-state part alone), 0.03 eV for O (2%; 8 molecules; 0.05 eV in the final-state part alone) and 0.18 eV for Si (7%; 6 molecules; 0.11 eV in the final-state part alone). In tests on a few insulators and semiconductors, a line moved by 0.03 eV on average and 0.16 at most with the holes twice as far apart, at the same coverage (21 holes, in PBEsol); by 0.03 eV on average and 0.10 at most with a thicker slab (9 holes, in PBEsol); by 0.01 eV on average and 0.08 at most with a finer k-mesh (15 holes, in PBEsol); by 0.03 eV on average and 0.13 at most with a cutoff of 600 eV and exact projectors (9 holes, in r²SCAN). Between our thin slabs of one compound, the distance of the substrate's own lines from each other varies by up to about 0.4 eV (0.7 in SrTiO₃). No shift of a surface species from a free molecule was checked against measurements, and such a one also has the error of the face's vacuum level. The lines are for this coverage, and include the field of the species in the other cells. In three PBEsol tests outside metals, a quarter of the coverage moved a line by 0.14 to 0.37 eV, or 14 to 27% of the species' change to the vacuum level. A line also depends on its structure: bonds 0.02 Å shorter moved one molecule's Hf 4f by 0.22 eV.", "substrate": {"about": "Its own lines are of a hole on one atom near the clean slab's middle, which is only 5 Å under its outermost atoms, moved by their initial-state shifts to the mean of that element's atoms there.", "binding_energy_eV": {"Si 2p3/2": {"r²SCAN": 108.86, "HSE06": 108.91, "PBEsol": 108.59}, "O 1s": {"r²SCAN": 538.2, "HSE06": 538.17, "PBEsol": 538.16}}, "standard_deviation_of_those_atoms'_levels_in_r²SCAN_eV": {"Si": 0.18, "O": 0.16}, "electronic_permittivity_in_the_slab's_middle_in_r²SCAN": 2.3, "change_of_the_vacuum_level_from_the_clean_face's_in_r²SCAN_eV": 0.03}, "lines": [{"line": "Hf 4f7/2", "atom": "Hf1", "which_is": "Hf in Cl2Hf, bonded to 2 Cl, and to 2 O of the surface", "atoms_like_it_with_itself": 1, "bond_lengths_ang": {"Cl": [2.32, 2.34], "surface O": [1.9, 1.92]}, "height_over_the_clean_face's_outermost_heavy_atom_ang": 0.3, "binding_energy_eV": {"r²SCAN": 23.32, "HSE06": 23.34, "PBEsol": 22.93}, "shifts": [{"from": "free HfCl4's Hf bonded to 4 Cl", "eV": {"r²SCAN": -0.95, "HSE06": -0.93, "PBEsol": -0.96}, "initial-state_part_in_r²SCAN_eV": -0.53, "final-state_part_in_r²SCAN_eV": -0.42}], "in_r²SCAN": {"bader_charge_without_and_with_the_hole_e": [2.48, 2.57], "species'_gain_of_bader_electrons_with_the_hole": 0.42, "correction_for_the_hole's_images_already_included_eV": 2.39}}, {"line": "Cl 2p3/2", "atom": "Cl2", "which_is": "Cl in Cl2Hf, bonded to Hf", "atoms_like_it_with_itself": 2, "bond_lengths_ang": {"Hf": [2.32]}, "height_over_the_clean_face's_outermost_heavy_atom_ang": 2.6, "binding_energy_eV": {"r²SCAN": 205.36, "HSE06": 205.4, "PBEsol": 205.34}, "shifts": [{"from": "free HfCl4's Cl bonded to Hf", "eV": {"r²SCAN": -0.77, "HSE06": -0.74, "PBEsol": -0.8}, "initial-state_part_in_r²SCAN_eV": -0.31, "final-state_part_in_r²SCAN_eV": -0.46}], "in_r²SCAN": {"bader_charge_without_and_with_the_hole_e": [-0.62, 0.12], "species'_gain_of_bader_electrons_with_the_hole": 0.19, "range_of_the_like_atoms'_initial-state_shifts_from_this_one_eV": [0.0, 0.14], "correction_for_the_hole's_images_already_included_eV": 2.56}}, {"line": "O 1s", "atom": "O3", "which_is": "surface O bonded to Si, and to Hf of the species", "atoms_like_it_with_itself": 2, "bond_lengths_ang": {"Si": [1.62], "species Hf": [1.9]}, "height_over_the_clean_face's_outermost_heavy_atom_ang": -0.5, "binding_energy_eV": {"r²SCAN": 537.59, "HSE06": 537.58, "PBEsol": 537.61}, "shifts": [{"from": "the substrate's own line", "eV": {"r²SCAN": -0.62, "HSE06": -0.59, "PBEsol": -0.55}, "initial-state_part_in_r²SCAN_eV": -0.16, "final-state_part_in_r²SCAN_eV": -0.46}], "in_r²SCAN": {"bader_charge_without_and_with_the_hole_e": [-1.41, -0.8], "range_of_the_like_atoms'_initial-state_shifts_from_this_one_eV": [0.0, 0.12], "correction_for_the_hole's_images_already_included_eV": 2.32}}], "agreement_of_the_functionals": {"shifts_whose_sign_they_agree_on": 3, "shifts_whose_sign_they_disagree_on": 0, "their_mean_span": "0.05 eV, or 7% of the shifts' mean size"}, "clean_face's_top_atoms'_binding_energies_in_r²SCAN_eV": ["O bonded to H and Si, 0.0 Å deep: 537.80", "O bonded to H and Si, 0.4 Å deep: 538.92", "O bonded to 2 Si, 2.8 Å deep: 538.15"], "structure": {"about": "In Å, with z along the outward normal. The atoms with lines are numbered, and the rest of the species and the slab's nearest atoms follow.", "cell_ang": [[12.048, 0.0, 0.0], [-0.184, 12.041, 0.0], [0.0, 0.0, 23.0]], "atoms": ["Hf1 0.00 0.00 0.00", "Cl2 -0.17 0.30 2.30", "O3 1.05 1.39 -0.77", "Cl -2.10 -0.03 -1.02", "Si 2.17 2.00 -1.77", "O 0.93 -1.64 -0.39", "O 3.61 1.45 -1.31", "O 1.81 1.47 -3.29", "O 2.26 3.60 -1.72", "H 1.49 4.19 -1.69", "H -5.25 0.46 -0.46", "Si 1.08 -2.66 -1.63", "O 0.88 -1.75 -2.98"]}, "run_times": ["the ground state of a slab in VASP, in PBEsol and then r²SCAN and then HSE06, with its answer to a field (102 atoms): 1,348 s on 16 vCPUs (AMD EPYC).", "a core hole of a slab in VASP, in PBEsol and then r²SCAN and then HSE06, 3 runs (102 atoms): 567 to 617 s each on 16 vCPUs (AMD EPYC)."]}